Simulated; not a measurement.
{"formula": "ZnAl2Se2S2", "space_group": "C2", "property": "band gap", "method": {"name": "HSE06, without phonons or spin–orbit coupling, but for the values that name the coupling", "program": "dft", "known_error": "In our tests on 150 semiconductors to which it gave 1 to 4 eV, HSE06 missed the measured gap by 0.3 eV on average, and was up to about 1 eV too narrow in ionic ones."}, "notes": ["Coordinates of k are in the reciprocal axes of the conventional cell."], "caution": "The crystal's structure or ground state is in some doubt; see the notes after the results.", "structure": {"cell": {"a": 7.628, "b": 10.602, "c": 5.439, "beta": 134.18}, "sites": [["Zn", "2a", 0, 0, 0], ["Al", "2a", 0, 0.4998, 0], ["Al", "2b", 0, 0.7402, 0.5], ["Se", "4c", 0.2345, 0.3641, 0.4903], ["S", "4c", 0.2372, 0.624, 0.9884]], "relaxed_in": "r²SCAN", "starting_structure": "a calculated one from the Materials Project"}, "values": {"band_gap_eV": 3.5, "gap_type": "indirect", "valence_top_at": "zone-boundary point k = (0, 0, 0.5)", "conduction_bottom_at": "Γ", "least_direct_gap_eV": 3.59, "least_direct_gap_at": "Γ", "band_gap_with_spin_orbit_eV": 3.49}, "ground_state": {"method": "r²SCAN", "program": "dft", "energy_above_hull_meV_per_atom": 9, "band_gap_eV": 3.01, "magnetic_order": "none"}, "notes_on_the_results": {"notes": ["The gap with spin–orbit coupling is HSE06's, less the 0.01 eV that the coupling takes from the gap in r²SCAN on this structure.", "The remaining notes are on the crystal's structure and ground state.", "Learned potentials relaxed some other structures of this formula and put them higher, and DFT didn't calculate them, so one may still be lower."]}, "run_times": {"this_property": ["HSE06 single point with band energies (7 atoms, 32 k-points, bands at 1 k-point): 13 s on 16 vCPUs (AMD EPYC).", "r²SCAN+SOC single point with band energies (7 atoms, 75 k-points, with a search for the band edges over many further k-points): 24 s on 16 vCPUs (AMD EPYC).", "Together these used 9.9 vCPU-minutes.", "Of these, the runs added for a study of the band edges with spin–orbit coupling (methods run: r²SCAN+SOC) used 6.4 vCPU-minutes.", "A calculation may also rest on runs that weren't added for it."]}}